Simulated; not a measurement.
{"subject": "A step of wet etching: the In–O bond of In(OH)₂(H₂O)–OSi(OH)₃, attacked in water by OH⁻, with 3 further water molecules", "context": "The cluster is a free molecule that stands for one site of a silicate of In, with no lattice to hold it. A metal starts with at most four neighbours here, fewer than it has in many solids, and so may react far more easily than its film. Its levels include its uptake of water, which is taken to be fast, so they aren't like for like with a nonmetal's. It can take up only the case's own few waters, which it shares with any second metal, so it may still have too few. The etchant is met in TMAH, KOH and ammonia baths. Clusters and etchants are crossed systematically, so this needn't be a workable etch, and one step's rate isn't a film's etch rate.", "cluster_smiles": "O[Si](O)(O)[O:2][In:1]([OH])([OH])<-[OH2]", "etchant_smiles": "[OH-:3]", "numbered_atoms": "1 is the centre, 2 leaves it, and 3 or an atom like it attacks. Protons on N, O, S and halogens are free to move, so the names are of the starting forms.", "total_charge": -1, "method": {"search": "A learned potential (OrbMol-v2), with a correction for the solvent that we fitted to DFT, searched at random for the complexes, intermediates and saddles, with protons passing directly or by way of the other molecules. It kept only paths on which the named etchant breaks the named bond, though a water may bind the centre too, and which leave the cluster's other bonds whole. So an attack by another of the molecules, on another bond or on a capping group may be faster. It also left out structures with a further bridge to a metal, which can be much lower. Most of that search ran on a quicker network that we taught to copy the potential, which then refined the lowest. A second search tried more of the waters on each metal, and other ways of sharing them and their protons, at the minima and saddles of the likelier paths, and a third did so again at those that then seemed to decide the barrier. DFT converged those that seemed clearly lower, and ωB97M-V chose among them. B3LYP-D4 binds each of a metal's ligands about 10 kJ/mol more weakly than ωB97M-V. That, and its liking for H₃O⁺, were then allowed for in choosing those forms, the paths and the side wells. All structures are closed shells, so no path by way of radicals, or of the solid's own electrons and holes, was searched.", "structures_and_vibrations": "B3LYP-D4 in PySCF, in a C-PCM continuum of water with SMD's radii (but at least 2 Å for metals), then converged the lowest candidates, followed each saddle downhill to both its ends by relaxations in short steps, and gave the vibrations, by differences of its forces. Its basis is def2-SVP on H to F, and def2-TZVP on heavier atoms without the main groups' f functions, with diffuse functions on N, chalcogens and halogens. Every structure, vibration and energy here is from DFT or beyond. ", "energies": "Final energies are single points by PySCF, in the def2-TZVPD basis with density fitting, in SMD's continuum of water at 25 °C, with SMD18's radii for Br and I and at least 2 Å for each metal. Elements past Kr have def2's scalar-relativistic core potentials, and there is no other relativity, no spin–orbit coupling and no counterpoise correction. The second continuum is C-PCM, with 1.2 times the van der Waals radii (1.32 Å for H, and at least 2.4 Å for metals) and no surface tensions. The values in a vacuum are on the same structures. There most ions with two or more negative charges don't bind their last electrons, which only the basis holds in. CCSD(T) is a composite estimate of its basis limit in a vacuum, with ωB97M-V's solvation energy added: Hartree–Fock in quadruple zeta, MP2's correlation extrapolated from triple and quadruple zeta (both by PySCF), and Psi4's DLPNO-CCSD(T) less its local MP2 in triple zeta, with its normal cut-offs, but for a tight one on pairs and looser ones on triples. The bases are jun-cc-pV(n+d)Z for H, B to F and Al to Cl, cc-pwCVnZ for the d block, and aug-cc-pwCVnZ less its highest diffuse shell for the heavier p block, with core potentials from Cu on. The d block's outer cores and the heavier p block's d shells are correlated, and other cores are frozen. On 14 small reactions of ours, the local approximation was 0.014 eV (0.6% of their mean size) from canonical CCSD(T) on average, and at most 0.04 eV (3%), and bound every complex a little too weakly.", "charges_and_bond_orders": "Charges, Wiberg's bond orders (both in intrinsic atomic orbitals) and frontier levels are ωB97M-V's in SMD. Atoms are numbered by their lines in that point's own structure, and angles are in degrees.", "free_energies": "A free energy adds to each method's energy the zero-point and thermal terms of a rigid rotor and harmonic oscillator, with Grimme's free-rotor entropy for soft modes, at 1 mol/L. Each state is the lowest arrangement that was found for it, with no symmetry number or entropy of conformers, so values are for one bond. Changes of conformer and of hydrogen bonds, the moves of protons away from an intermediate's centre or within the reactants' and products' complexes, and a metal's uptake of water are all taken to be fast.", "barriers_and_rates": "The barrier is the largest rise in free energy along the path, from the separate reactants, their complex, or any intermediate that is reached before that rise's top. B3LYP-D4, with estimated thermal terms, judges which minima off the path are so reached. But where such a minimum seemed deep enough to raise the barrier, and its way in lay within about 30 kJ/mol of that top, ωB97M-V at 25 °C settles it for all methods. Every method's barrier is along the path that is lowest by ωB97M-V, which needn't be its own lowest. Rates are Eyring's, with no tunnelling or recrossing. The continuum is that of pure water at 25 °C at every temperature, which is a rough stand-in for a hot or concentrated bath, and its own entropy is counted in the energy. Bringing molecules together costs a gas's entropy here, so a barrier from the separate reactants probably grows too fast with temperature, by roughly 15 kJ/mol in 100 K, and these rates give no reliable activation energy."}, "known_errors": "These calculations missed their check against measurements, in every method. On 31 measured rates of molecules in water, ωB97M-V's barriers are 13 kJ/mol (17%) off on average, which is over a hundredfold in rate. It orders 49 of 53 clearly different pairs of molecules' rates rightly, but its differences are about as far off as the measured ones are large. Against 19 etch rates of Si, Ge and their compounds, each taken as one site's barrier, it's 27 kJ/mol (30%) off, and orders only 16 of 21 clear pairs rightly, so it doesn't predict selectivities. Its 22 activation energies are 30 kJ/mol (51%) too low on average. No molecule tested an oxidation, fluoride's attack on Si, or any bond of Si or Ge but Si–O, and nothing tested HfO₂, ZrO₂, a low-k film or any III–V compound but AlN. For metals, ωB97M-V's barriers are 15 kJ/mol (29%) too low on average for eight exchanges on dissolved Al and Ga. Against nine etch rates of metals' oxides they are 44 (54%) too low, and order only 8 of 14 clear pairs rightly. Water's own path also runs in such a bath, so a barrier above water's doesn't mean that this etchant slows the step. In our own tests, three new searches in place of the one, with an earlier and less thorough way of following them up, moved 102 barriers by 4 kJ/mol (6%) on average, 13 of them by over 10, and by at most 26. Converging and vibrating the structures again in a triple-zeta basis on every atom moved 21 smaller cases' barriers by 1.2 kJ/mol (1.4%) on average, and by at most 4. The forces leave out the grid's response. Adding it, on a finer grid, moved 34 structures' free energies by 0.3 kJ/mol on average (0.4% of a typical barrier), and by at most 3.", "separate_reactants": {"about": "The zero of every level is the cluster alone at 1 mol/L, and the etchant together with its waters at 1 mol/L, each in the continuum. Its metal has taken up no more water there, so the other levels include any that it then binds.", "cluster": {"centre": "In6", "centre's_charge": 1.67, "centre's_neighbours": [{"atoms": "In6–O5", "group": "O(Si), which leaves", "length_ang": 2.059, "bond_order": 0.5, "charge": -1.08, "hydrogen_bonds_accepted": 0}, {"atoms": "In6–O7", "group": "OH", "length_ang": 2.037, "bond_order": 0.63, "charge": -0.98, "hydrogen_bonds_accepted": 0, "angle_from_the_leaving_atom": 112}, {"atoms": "In6–O8", "group": "OH₂", "length_ang": 2.235, "bond_order": 0.29, "charge": -0.74, "hydrogen_bonds_accepted": 0, "angle_from_the_leaving_atom": 94}, {"atoms": "In6–O9", "group": "OH", "length_ang": 2.036, "bond_order": 0.63, "charge": -0.98, "hydrogen_bonds_accepted": 0, "angle_from_the_leaving_atom": 109}], "highest_filled_eV": -10.8, "lowest_empty_eV": 0.051}, "etchant_with_its_waters": {"molecules": "OH⁻ + 3 H₂O", "highest_filled_eV": -9.85}}, "mechanism": "hydrolysis, in which the metal's uptake of water isn't counted as a step of its own", "lowest_path_found": [{"point": "the reactants' complex", "molecules": "InSiH₈O₈⁻ + 3 H₂O", "free_energy_at_25_C_kJ_per_mol": {"ωB97M-V": -59.0, "PBE0-D3(BJ)": -54.9, "r²SCAN-D4": -69.4, "LC-ωPBE-D3(BJ)": -49.0, "ωB97M-V in C-PCM": -82.3}, "energy_without_thermal_terms_by_ωB97M-V_kJ_per_mol": -150.0, "centre": "In6", "centre's_charge": 1.57, "centre's_neighbours": [{"atoms": "In6–O5", "group": "O(Si), which leaves", "length_ang": 2.131, "bond_order": 0.42, "charge": -1.07, "hydrogen_bonds_accepted": 1}, {"atoms": "In6–O7", "group": "OH", "length_ang": 2.091, "bond_order": 0.53, "charge": -0.94, "hydrogen_bonds_accepted": 1, "angle_from_the_leaving_atom": 120}, {"atoms": "In6–O8", "group": "OH", "length_ang": 2.099, "bond_order": 0.5, "charge": -0.95, "hydrogen_bonds_accepted": 1, "angle_from_the_leaving_atom": 107}, {"atoms": "In6–O9", "group": "OH", "length_ang": 2.149, "bond_order": 0.45, "charge": -0.96, "hydrogen_bonds_accepted": 1, "angle_from_the_leaving_atom": 94}, {"atoms": "In6–O10", "group": "OH₂", "length_ang": 2.324, "bond_order": 0.26, "charge": -0.76, "hydrogen_bonds_accepted": 0, "angle_from_the_leaving_atom": 88}]}, {"point": "saddle 1", "what": "Between the two ends of its descents, In6–O5 breaks.", "unstable_mode_per_cm": "46i", "that_mode_mostly_changes": ["O5–In6"], "free_energy_at_25_C_kJ_per_mol": {"ωB97M-V": -34.6, "PBE0-D3(BJ)": -35.8, "r²SCAN-D4": -44.1, "LC-ωPBE-D3(BJ)": -28.7, "ωB97M-V in C-PCM": -57.1}, "energy_without_thermal_terms_by_ωB97M-V_kJ_per_mol": -118.7, "centre": "In6", "centre's_charge": 1.58, "centre's_neighbours": [{"atoms": "In6–O5", "group": "OH(Si), which leaves", "length_ang": 2.933, "bond_order": 0.08, "charge": -0.91, "hydrogen_bonds_accepted": 0}, {"atoms": "In6–O7", "group": "OH", "length_ang": 2.088, "bond_order": 0.51, "charge": -0.93, "hydrogen_bonds_accepted": 1, "angle_from_the_leaving_atom": 78}, {"atoms": "In6–O8", "group": "OH", "length_ang": 2.083, "bond_order": 0.57, "charge": -1.01, "hydrogen_bonds_accepted": 0, "angle_from_the_leaving_atom": 172}, {"atoms": "In6–O9", "group": "OH", "length_ang": 2.08, "bond_order": 0.53, "charge": -0.95, "hydrogen_bonds_accepted": 1, "angle_from_the_leaving_atom": 69}, {"atoms": "In6–O10", "group": "OH", "length_ang": 2.098, "bond_order": 0.47, "charge": -0.9, "hydrogen_bonds_accepted": 2, "angle_from_the_leaving_atom": 77}]}, {"point": "the products' complex", "molecules": "InH₆O₅⁻ + SiH₄O₄ + 2 H₂O", "free_energy_at_25_C_kJ_per_mol": {"ωB97M-V": -48.7, "PBE0-D3(BJ)": -48.1, "r²SCAN-D4": -61.2, "LC-ωPBE-D3(BJ)": -41.5, "ωB97M-V in C-PCM": -73.5}, "energy_without_thermal_terms_by_ωB97M-V_kJ_per_mol": -132.6, "centre": "In6", "centre's_charge": 1.58, "centre's_neighbours": [{"atoms": "In6–O5", "group": "OH(Si), which leaves", "length_ang": 3.948, "bond_order": 0, "charge": -0.97, "hydrogen_bonds_accepted": 0}, {"atoms": "In6–O7", "group": "OH", "length_ang": 2.098, "bond_order": 0.5, "charge": -0.94, "hydrogen_bonds_accepted": 1}, {"atoms": "In6–O8", "group": "OH", "length_ang": 2.091, "bond_order": 0.53, "charge": -0.94, "hydrogen_bonds_accepted": 1}, {"atoms": "In6–O9", "group": "OH", "length_ang": 2.144, "bond_order": 0.45, "charge": -0.95, "hydrogen_bonds_accepted": 1}, {"atoms": "In6–O10", "group": "OH", "length_ang": 2.122, "bond_order": 0.44, "charge": -0.9, "hydrogen_bonds_accepted": 2}, {"atoms": "In6–O11", "group": "OH₂", "length_ang": 2.35, "bond_order": 0.25, "charge": -0.76, "hydrogen_bonds_accepted": 0}]}], "barrier": {"at_25_C_kJ_per_mol": {"ωB97M-V": 24.5, "PBE0-D3(BJ)": 19.1, "r²SCAN-D4": 25.3, "LC-ωPBE-D3(BJ)": 20.3, "ωB97M-V in C-PCM": 25.2}, "range_over_the_methods_kJ_per_mol": 6.2, "that_range_as_percent_of_ωB97M-V's_barrier": 25, "by_ωB97M-V_it_runs": "from the reactants' complex to saddle 1", "its_parts_by_ωB97M-V_kJ_per_mol": {"energy_in_a_vacuum": 30.6, "the_continuum": 0.7, "zero_point_energy": -5.8, "thermal_enthalpy": -0.2, "minus_T_times_entropy": -1.0}, "the_same_rise_by_the_structures'_B3LYP-D4_kJ_per_mol": 19.8}, "rates": [{"celsius": 25, "barrier_by_ωB97M-V_kJ_per_mol": 24.5, "log10_of_the_rate_per_second_with_1_mol_per_L_of_etchant": {"ωB97M-V": 8.5, "PBE0-D3(BJ)": 9.5, "r²SCAN-D4": 8.4, "LC-ωPBE-D3(BJ)": 9.2, "ωB97M-V in C-PCM": 8.4}}, {"celsius": 80, "barrier_by_ωB97M-V_kJ_per_mol": 24.7, "log10_of_the_rate_per_second_with_1_mol_per_L_of_etchant": {"ωB97M-V": 9.2, "PBE0-D3(BJ)": 10.0, "r²SCAN-D4": 9.1, "LC-ωPBE-D3(BJ)": 9.8, "ωB97M-V in C-PCM": 9.1}}], "net_reaction": {"about": "That bond's reaction with the neutral reagent, between separate molecules in the continuum with no explicit water, each at 1 mol/L but for water, which is pure. Against eight measured equilibria, ωB97M-V's net reactions are 28 kJ/mol (109%) too favourable for the four in which HF replaces a borate's OH, and 6 (47%) off on average for the rest.", "smiles": "O + O[Si](O)(O)[O][In]([OH])([OH])<-[OH2] >> O[Si](O)(O)O + [OH][In]([OH])([OH])<-[OH2]", "free_energy_at_25_C_kJ_per_mol": {"ωB97M-V": 11.4, "PBE0-D3(BJ)": 12.9, "r²SCAN-D4": 11.9, "LC-ωPBE-D3(BJ)": 13.1, "CCSD(T)": 13.0, "ωB97M-V in C-PCM": 17.2}, "energy_without_thermal_terms_by_ωB97M-V_kJ_per_mol": 39.2}, "starts_in_the_search": 12117, "series": ["M(OH)₂(H₂O)–OSi(OH)₃, in which what changes is the element M", "In(OH)₂(H₂O)–OSi(OH)₃ with each etchant"], "structures_ang": {"the separate cluster": ["O 2.637 -1.007 -1.370", "Si 1.755 -0.518 -0.073", "O 2.946 -0.268 1.030", "O 0.737 -1.738 0.425", "O 0.824 0.752 -0.333", "In -1.187 1.189 -0.263", "O -1.655 2.338 1.352", "O -1.777 -0.872 0.371", "O -1.898 1.380 -2.162", "H 2.163 -1.210 -2.189", "H 2.693 0.093 1.893", "H 1.091 -2.623 0.600", "H -2.436 2.879 1.154", "H -0.930 -1.384 0.488", "H -2.726 1.885 -2.152", "H -2.238 -0.895 1.228"], "the reactants' complex": ["O 0.645 2.787 1.134", "Si -0.215 2.365 -0.210", "O 0.621 2.663 -1.588", "O -1.491 3.414 -0.273", "O -0.653 0.811 -0.125", "In 0.431 -0.837 -0.928", "O -0.543 -2.214 -2.164", "O 2.180 -1.026 0.217", "O 1.359 0.321 -2.482", "O -0.473 -2.162 0.755", "O -2.551 -3.161 -0.742", "O -0.928 -0.075 2.437", "O 1.810 0.584 2.281", "H 1.126 2.048 1.583", "H 0.945 1.814 -2.038", "H -1.973 3.569 0.553", "H -0.595 -1.869 -3.068", "H 2.927 -0.699 -0.306", "H 2.021 -0.040 1.517", "H 0.965 0.097 -3.338", "H -0.704 -1.554 1.503", "H -1.901 -2.802 -1.416", "H -3.315 -2.566 -0.781", "H -0.974 0.345 1.540", "H 0.003 0.100 2.686", "H -1.323 -2.541 0.422", "H 2.606 0.626 2.831"], "saddle 1": ["O 2.707 1.467 0.273", "Si 2.487 -0.052 -0.280", "O 3.858 -0.811 0.219", "O 2.358 -0.177 -1.899", "O 1.117 -0.720 0.325", "In -1.463 -0.246 -0.986", "O -0.138 -0.064 -2.591", "O -3.416 0.013 -1.662", "O -1.381 -2.162 -0.180", "O -1.308 1.353 0.363", "O 0.621 3.071 -0.179", "O -2.034 -1.967 2.409", "O -0.196 0.138 2.495", "H 1.960 2.108 0.104", "H 3.985 -1.733 -0.050", "H 1.403 -0.118 -2.238", "H -0.357 0.723 -3.114", "H 0.765 -0.442 1.214", "H -0.433 -2.337 -0.064", "H -0.669 0.692 1.818", "H -2.172 1.780 0.469", "H 0.563 3.300 -1.119", "H -0.150 2.450 -0.010", "H -1.796 -2.807 2.829", "H -1.830 -2.092 1.436", "H -0.807 -0.623 2.624", "H -3.674 -0.745 -2.207"], "the products' complex": ["O -3.976 2.752 0.596", "Si -2.581 1.973 0.211", "O -2.055 1.158 1.535", "O -1.463 3.062 -0.273", "O -3.012 0.957 -0.993", "In 0.786 -0.097 -0.765", "O -1.008 -0.532 -1.763", "O 2.656 -0.481 -1.618", "O 0.715 2.005 -1.181", "O 0.417 0.252 1.294", "O 0.843 -2.383 -0.225", "O 0.124 -2.133 2.398", "O 3.541 -2.733 -0.596", "H -3.950 3.397 1.317", "H -1.107 0.825 1.496", "H 0.791 2.159 -2.134", "H -1.208 -1.477 -1.677", "H 3.151 0.346 -1.716", "H -0.817 -2.255 2.593", "H -0.592 2.681 -0.649", "H 1.039 0.902 1.654", "H 0.553 -2.474 0.717", "H 1.789 -2.672 -0.249", "H 0.215 -1.177 2.116", "H -2.274 0.345 -1.319", "H 3.370 -1.823 -0.982", "H 4.054 -2.577 0.212"]}, "run_times": ["search by a learned potential (OrbMol-v2) plus a model of solvation (27 atoms): 712 s on 32 vCPUs (Intel Xeon).", "convergence of saddles, with the descents to their ends, by B3LYP-D4 in C-PCM water, in PySCF (27 atoms): 494 s on 16 vCPUs (AMD EPYC).", "relaxation of the lowest candidates by B3LYP-D4 in C-PCM water, in PySCF, 5 runs (27 atoms): 154 to 506 s each on 16 vCPUs (AMD EPYC, Intel Xeon).", "search by a learned potential (OrbMol-v2) plus a model of solvation, 5 runs (11 to 27 atoms): 147 to 920 s each on 16 vCPUs (AMD EPYC, Intel Xeon).", "vibrations by B3LYP-D4 in C-PCM water, in PySCF, 4 runs (27 atoms): 624 to 1,163 s each on 32 vCPUs (AMD EPYC, Intel Xeon).", "def2-TZVPD single points in PySCF, in four functionals in SMD water, and in ωB97M-V also in C-PCM and a vacuum, 6 runs (27 atoms): 557 to 865 s each on 8 vCPUs (AMD EPYC, Intel Xeon).", "relaxation of the lowest candidates by B3LYP-D4 in C-PCM water, in PySCF (16 atoms): 322 s on 8 vCPUs (AMD EPYC).", "vibrations by B3LYP-D4 in C-PCM water, in PySCF (16 atoms): 170 s on 16 vCPUs (AMD EPYC).", "relaxation of the lowest candidates by B3LYP-D4 in C-PCM water, in PySCF, 4 runs (3 to 11 atoms): 17 to 154 s each on 4 vCPUs (AMD EPYC, Intel Xeon).", "vibrations by B3LYP-D4 in C-PCM water, in PySCF, 4 runs (3 to 11 atoms): 7 to 196 s each on 4 vCPUs (AMD EPYC).", "search by a learned potential (OrbMol-v2) plus a model of solvation, 3 runs (3 to 10 atoms): 10 to 211 s each on 4 vCPUs (AMD EPYC).", "def2-TZVPD single points in PySCF, in four functionals in SMD water, and in ωB97M-V also in C-PCM and a vacuum, 5 runs (3 to 16 atoms): 18 to 382 s each on 4 vCPUs (AMD EPYC, Intel Xeon)."]}